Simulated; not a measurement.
{"formula": "MgI2·2H2O", "space_group": "C2/m", "property": "Bader charges", "method": {"name": "r²SCAN+rVV10, with Bader's analysis of the density", "program": "our DFT code", "known_error": "In our tests on over 100 crystals, our DFT code's and VASP's mean charges of an element differed by 0.01 e in the median, and by about 0.3 e at most, in perchlorates, where our DFT code's match a calculation with all the electrons."}, "notes": ["A Bader charge is not an oxidation state: in a salt it's usually smaller, and in an alloy it also counts how the atoms share the space.", "Our own script averages the atoms' charges, and gives any maximum of the density on a bond between two like atoms of a non-metal or metalloid to those atoms.", "The values leave out spin–orbit coupling.", "The remaining notes are on the crystal's structure and ground state.", "The gap in r²SCAN+rVV10 is typically 20 to 30% too narrow, by our tests.", "With spin–orbit coupling a gap in r²SCAN+rVV10 is usually too narrow, so it needn't be nearer the real one than the gap without."], "values": {"mean_charges_e": {"Mg": 1.74, "O": -1.32, "H": 0.61, "I": -0.77}, "mean_basin_volumes_Å3": {"Mg": 5.7, "O": 19.5, "H": 2.5, "I": 50.2}}, "structure": {"cell": {"a": 8.305, "b": 9.062, "c": 4.188, "beta": 100.15}, "sites": [["Mg", "2a", 0, 0, 0], ["O", "4g", 0, 0.2216, 0], ["H", "8j", 0.075, 0.2857, 0.1424], ["I", "4i", 0.2539, 0, 0.5719]], "relaxed_in": "r²SCAN+rVV10", "starting_structure": "a calculated one, made by putting other elements into a structure from the Materials Project or the Crystallography Open Database and relaxing it with the learned potential PET-OMat"}, "ground_state": {"method": "r²SCAN+rVV10", "program": "our DFT code", "energy_above_hull_meV_per_atom": 0, "magnetic_order": "none"}, "run_times": {"this_property": ["Our DFT code, r²SCAN+rVV10 single point with Bader charges (9 atoms, 256 k-points): 29 s on 4 vCPUs (Intel Xeon)."]}}